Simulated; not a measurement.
{"formula": "Ca2Pd3Sn2", "space_group": "R3m", "property": "optical response and colour of a metal", "method": {"name": "r²SCAN", "program": "dft", "known_error": "In our tests on 21 metals, its reflectance near 633 nm missed the measured one by 4 percentage points in the median, but by 19 to 28 in copper, TiN and AuAl₂, and in an earlier test by 38 in VN."}, "notes": ["The spectrum is that of independent particles, without local fields or spin–orbit coupling. The free electrons' damping isn't calculated, but taken as 0.1 eV. The transitions between bands are smeared by 0.1 eV, and their lifetimes, which would smooth peaks and dips, are left out.", "A reflectance is a flat surface's at normal incidence, and the colour is that of its mirror reflection in daylight. They and ε are means over polarisations. The film is free-standing and has that mean ε, and the sunlight is AM1.5G. The sphere is far smaller than the wavelength, and a value for a range is a mean over photon energy. The dip is the lowest clear local minimum from 390 to 750 nm, and its place is only rough.", "The lowest plasmon is taken as the first energy at which ε₁ rises through zero with an ε₂ under 2, or under 5 if that zero is sharp. The strongest peak of energy loss can lie far higher. Over 8 eV ε₁ often grazes zero, so the plasmon can be many eV wide, and another zero could have counted. Its energy hasn't been tested against measurement."], "structure": {"cell": {"a": 4.732, "c": 23.132}, "sites": [["Ca", "3a", 0, 0, 0], ["Ca", "3a", 0, 0, 0.489], ["Pd", "3a", 0, 0, 0.1244], ["Pd", "3a", 0, 0, 0.6143], ["Pd", "3a", 0, 0, 0.8717], ["Sn", "3a", 0, 0, 0.2446], ["Sn", "3a", 0, 0, 0.7471]], "relaxed_in": "r²SCAN", "starting_structure": "a calculated one from the Open Quantum Materials Database"}, "values": {"unscreened_plasma_energy_of_free_electrons_eV": 4.4, "least_unscreened_plasma_energy_over_polarisations_eV": 4.07, "polarisation_of_plasmon_and_onset": "across c", "lowest_plasmon_eV": 11.98, "interband_onset_eV": null, "reflectance_percent": {"450 nm": 43, "550 nm": 47, "633 nm": 38, "650 nm": 39}, "permittivity_at_633_nm": {"ε1": 0.51, "ε2": 8.2}, "dip_in_reflectance": {"wavelength_nm": 630, "reflectance_percent": 38}, "interband_ε2": {"0.5 eV": 82, "0.75 eV": 37, "1 eV": 23, "1.25 eV": 13, "1.5 eV": 7.9, "2 eV": 8.9, "3 eV": 7.2, "5 eV": 6.9}, "colour_CIELAB": {"L*": 73, "a*": -8, "b*": 2, "C*": 8}, "sunlight_absorbed_by_an_opaque_piece_percent": 39, "daylight_through_a_10_nm_film_percent": 39, "width_of_hyperbolic_range_eV": 0.0, "absorption_of_a_small_sphere_in_water_um2_per_um3": {"400 to 700 nm": 29, "700 to 1350 nm": 8.9}, "mean_interband_ε2_from_800_to_2500_nm": 28}, "ground_state": {"method": "r²SCAN", "program": "dft", "energy_above_hull_meV_per_atom": 81, "magnetic_order": "none"}, "notes_on_the_results": {"notes": ["The free electrons' plasma energy is 4.40 eV (4.5 across c and 4.1 along c). The plasmon is given for light polarised across c, where the crystal conducts best. That polarisation's ε₁ first rises through zero at 1.91 eV, but with an ε₂ of 7.6 that is too damped to count as a plasmon. The lowest zero that is sharp, or has little loss, is the plasmon at 11.98 eV.", "Up to 8 eV, the mean ε₂ of the transitions between bands has local peaks of 12 at 2.2 eV and 7.2 at 4.9 eV. For light polarised across c, the ε₂ of the transitions between bands is already over 1 at 0.3 eV, the lowest energy that is looked at, so no onset is given. A clear window, in which it stays under 1 just above the plasmon, is looked for only where the plasmon lies under 5 eV.", "At 633 nm, by axis, ε is 0.88 + 8.5i across c and −0.24 + 7.5i along c.", "Between 0.5 and 5 eV, a small sphere of it in water absorbs with its most prominent peak at 3.68 eV, where its cross-section for each volume is 55 μm² per μm³ and ε is −0.56 + 5.3i for the polarisation that absorbs most. The sphere's plasmon needs ε₁ near −3.5 and a small ε₂.", "From 5.36 eV to 5.75 eV, ε₁ is negative for one polarisation and positive for another, and that is the widest of several such stretches. But to count as hyperbolic it has to be larger in size than ε₂ in both, and no such range is 0.05 eV wide. Within that stretch it comes nearest at 5.63 eV, where ε is −0.42 + 6.1i across c and 0.41 + 5.9i along c."]}, "run_times": {"this_property": ["r²SCAN single point with independent-particle optics (7 atoms, 500 k-points, 120 bands, k·p interpolation between the k-points): 1.8 min on 4 vCPUs (AMD EPYC)."]}}